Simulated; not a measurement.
{"formula": "Ba2LaInTe5", "space_group": "Cmc2_1", "property": "surface energy and band edges", "of": {"face": "(0 2 1)", "terminations": ["half a plane of Ba, with Ba at 0.25 Å and Te at 1.38 Å beneath it as cut", "half a plane of Ba, with Te at 0.30 Å beneath it as cut"]}, "method": {"name": "r²SCAN+rVV10 on a slab", "program": "dft"}, "notes": ["The cut leaves half of one plane on each side, and a face that ends in a whole plane can have very different values.", "The cut breaks 9.9 Ba–Te (3.47 to 3.86 Å), 1.2 In–Te (2.74 Å) and 1.2 La–Te (3.13 Å) bonds per nm², for the two new faces together.", "The slab's two sides differ, so its energy and stress are their means, and any pair of numbers is in the order of the terminations.", "The slab is bare and stoichiometric. A learned potential (PET-OMat) chose its cut.", "The values leave out spin–orbit coupling.", "The remaining notes are on the crystal's structure and ground state.", "Without spin–orbit coupling, a narrow gap in r²SCAN+rVV10 of a compound of Sb, Te, Hg or Tl can be too wide as well as too narrow.", "With spin–orbit coupling a gap in r²SCAN+rVV10 is usually too narrow, so it needn't be nearer the real one than the gap without."], "caution": "Some of these results are doubtful; see the notes after them.", "structure": {"cell": {"a": 4.631, "b": 20.497, "c": 14.202}, "sites": [["Ba", "4a", 0, 0.1173, 0], ["Ba", "4a", 0, 0.1267, 0.3629], ["La", "4a", 0, 0.2083, 0.664], ["In", "4a", 0, 0.4439, 0.2479], ["Te", "4a", 0, 0.0449, 0.6323], ["Te", "4a", 0, 0.2929, 0.0118], ["Te", "4a", 0, 0.3129, 0.3241], ["Te", "4a", 0, 0.3604, 0.6796], ["Te", "4a", 0, 0.496, 0.9203]], "relaxed_in": "r²SCAN+rVV10", "starting_structure": "a calculated one from the Alexandria database", "slab": {"atoms": 108, "thickness_A": 24.9, "surface_cell": {"a": 9.26, "b": 17.67, "gamma": 82.5}}}, "values": {"mean_surface_energy_J_per_m2": null, "ionisation_energy_eV": null, "electron_affinity_eV": null}, "ground_state": {"method": "r²SCAN+rVV10", "program": "dft", "energy_above_hull_meV_per_atom": 0, "magnetic_order": "none"}, "notes_on_the_results": {"notes": ["As cut, the slab has an electric field inside, from a polar cut or from charge that passes between its sides, and it wasn't relaxed. Another termination of this face needn't have one. Such a field tilts a slab's levels, and makes its energy depend on its thickness. So its figures are unreliable, and none is given as a value."], "on_the_method": {"known_error": "None applies, since it gives no value."}}, "run_times": {"this_property": ["The learned potential PET-OMat, first guess at the structure, which DFT may not use (18 atoms): 9 s on 4 vCPUs (AMD EPYC).", "The learned potential PET-OMat, screening and relaxations of candidate slabs, 4 runs (at most 128 atoms): from 78 s (1 face) to 9.2 min (15 faces) on 16 vCPUs (AMD EPYC), summing to 14 min.", "r²SCAN+rVV10 relaxation in a fixed cell, 8 runs (cell with vacuum): from 26 s (18 atoms, 10 k-points, 6 steps) to 9.1 min (144 atoms, 4 k-points, 12 steps) on 16 vCPUs, summing to 29 min.", "r²SCAN+rVV10 single point, 4 runs (18 atoms, cell with vacuum): from 35 s (8 k-points) to 1.9 min (14 k-points) on 4 vCPUs, summing to 4.5 min.", "r²SCAN+rVV10 single point, 19 runs: from 18 s (18 atoms, 60 k-points) to 3.9 min (108 atoms, 8 k-points, cell with vacuum) on 16 vCPUs, summing to 28 min.", "r²SCAN+rVV10 single point (108 atoms, 24 k-points, cell with vacuum): 13 min on 32 vCPUs (Intel Xeon).", "r²SCAN+rVV10 single point with band energies, 4 runs (cell with vacuum): from 68 s (36 atoms, 14 k-points, bands at 18 k-points) to 12 min (144 atoms, 4 k-points, bands at 9 k-points) on 16 vCPUs (AMD EPYC), summing to 26 min.", "r²SCAN+rVV10 single point with band energies, 2 runs (18 atoms, bands at 1 k-point): 25 s (24 k-points) and 43 s (40 k-points) on 4 vCPUs (AMD EPYC).", "HSE06 single point with band energies (18 atoms, 24 k-points, bands at 1 k-point): 50 s on 32 vCPUs (Intel Xeon).", "HSE06 single point, 2 runs (18 atoms, 8 k-points, cell with vacuum): 61 to 72 s each on 16 vCPUs (AMD EPYC).", "Together these used 34 vCPU-hours.", "These runs were for 8 cuts of its faces together."]}}